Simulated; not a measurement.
{"step": "AlCl3* → AlCl2* + Cl*", "covered_by": "Al*, 23 in the cell, or 15.7 a nm²", "face": "θ-CuAl₂(001)", "about": "Part of a network of reactions for the thermal atomic layer deposition of CuAl2 on itself. The slab was cut from the crystal at rev-vdW-DF2's lattice (a = 6.044, c = 4.870 Å), and is 7.1 Å thick, with its lowest 55% of atoms held and Al outermost. In rev-vdW-DF2 it had the lowest surface energy of 29 endings of 9 low-index faces that aren't polar, each in its smallest cell, at chemical potentials midway between those of the film's equilibria with its two neighbouring solids. In rev-vdW-DF2's tests of this slab with Cl, CO and an adatom, a finer k-mesh than the energies' moved an energy of adsorption by up to 0.07 eV (5.8%), a wider cell (where the site was the same) by 0.02 eV (1.8%), and more held layers by 0.10 eV (8.0%), where the percentages are of those energies' mean size. The film is taken to be this form of the crystal, though it may grow in another, or be amorphous.", "method": "Plane-wave PAW DFT in our DFT code. rev-vdW-DF2 made the structures and vibrations, from starts that learned potentials proposed, and r²SCAN+rVV10, optB88-vdW and RPBE are single points on those structures. optB88-vdW is close kin to rev-vdW-DF2, so their agreement shows little. RPBE has no dispersion, so it binds large fragments too weakly, to the slab and to each other. A star marks what is adsorbed. Energies are electronic, with no zero-point energy unless they say so. PET-MAD ran with D3 dispersion. The slab is Al64Cu24, with its lowest 48 atoms held, in a cell of 1.46 nm² by 27.5 Å, with a dipole correction. Its k-mesh is 3×3 for structures and 3×3 for energies, which are extrapolated from a Gaussian smearing of 0.2 eV. Each energy had a search for lower electronic states. rev-vdW-DF2's also tested for a magnet, and the other methods have spin only where it found one. In a bond or a structure the slab's atoms are marked (s) and the layer's (l), and z is from the slab's highest atom under the layer alone. Atoms count as bonded within 1.22 times the sum of their covalent radii plus 0.1 Å, and hollows of different stacking aren't told apart. Wavenumbers are with the slab held still, so by the reduced mass the stretch of a bond to one of its atoms is too low, by up to about half where that atom is much the lighter. The layer is held still too, so the stretch of a heavy atom's bond to one of its light atoms can be several times too low. The layer serves as the surface. Its atoms stay near their places in the lowest arrangement found in which all touch the slab, and none of the slab's moves by over about 1.8 Å. Each energy is taken against that layer alone. Whatever the equation names is added to the whole layer. Whether such a layer would form, or last at a process's temperature, isn't tested here. Each reactant and product is at its lowest found, in a cell of its own with the whole layer.", "the_layer_alone_in_rev-vdW-DF2": {"copies_by_their_bonds": {"Al to 4 Al and 1 Cu": 7, "Al to 1 Al": 6, "Al to 2 Al": 5, "Al to 3 Al": 3, "no bond to the slab": 2}, "contacts_of_bonding_length_between_copies": {"Al–Al": 59}}, "search": "The learned potential PET-MAD began 18 scans and 40 guesses with the bonds half made, and refined the lowest. DFT tried 4 of its lowest paths, and a lower one may exist. Moves between sites are taken to be faster than the step.", "known_errors": ["Against 15 barriers of small molecules on Ru, Rh, Ir and NiAl, derived from measurements (three are those of functionals that match molecular beams, one of them RPBE), the mean absolute error was 0.41 eV (46% of the mean size) in rev-vdW-DF2, 0.50 (55%) in r²SCAN+rVV10, 0.35 (39%) in optB88-vdW and 0.16 (18%) in RPBE. On average rev-vdW-DF2 put the 7 from the gas 0.56 eV (77%) too low, the 5 splittings on the surface 0.29 eV (31%) too low and the 3 recombinations 0.28 eV (22%) too high. In rev-vdW-DF2, 29 differences between them of over 0.2 eV (0.87 on average) were 58% off, and 86% had the right sign. So rev-vdW-DF2 missed our pass mark (0.2 eV and 25%, with differences under 50% off and 85% right in sign). RPBE met it. Trends between faces are barely tested. No measured case had a halogen, a precursor or a large ligand, or was on Mo or a silicide.", "In all 26 whole reactions that were checked against tabulated enthalpies (of metal halides, carbonyls and RuO₄), all four methods put the way from the gaseous precursor to the film too far uphill, by a mean 1.6 to 1.9 eV a molecule (47% to 57% of the mean size). Their spread doesn't show this error, and how it's shared among the steps is unknown.", "That check is of clean faces. Among spectators only two values were checked, water's binding among O on Ru and CO's barrier to burning among O on Rh (with 0.44 of a layer, against the measured 0.5), and the mean absolute error was 0.18 eV (20% of the mean size) in rev-vdW-DF2, 0.33 (37%) in r²SCAN+rVV10, 0.18 (21%) in optB88-vdW and 0.27 (30%) in RPBE. These are too few for a pass.", "A lower arrangement may exist. A fragment that is no step's reactant has seldom had such a start.", "Of 161 random states and tops on covered faces, a search twice as long from another seed found one lower by over 0.1 eV for 29 (18%), by 1.12 eV at most, and only a higher one for 25. It found one for 1 of the 2 that had none.", "In 14 random cases with no spin in the narrower cells, VASP's r²SCAN+rVV10 gave the saddles' heights over their two ends within 0.008 eV of this program's on average (1.0% of their mean size), and 0.04 eV at worst."], "outcome": "The top is a saddle that was converged on DFT's forces, with a negative curvature along its mode. DFT relaxations from its two sides gave the structures before and after it. Those could stop at 0.05 eV/Å, so either may be a shelf and no true minimum.", "top_above_the_reactants_eV": {"covered": {"rev-vdW-DF2": 0.22, "r²SCAN+rVV10": 0.28, "optB88-vdW": 0.23, "RPBE": 0.21, "range": "0.07 eV, 30% of their mean size (0.06 eV without RPBE)"}, "clean": {"rev-vdW-DF2": 0.28, "r²SCAN+rVV10": 0.33, "optB88-vdW": 0.28, "RPBE": 0.26}}, "top_above_the_free_molecule_eV": {"covered": {"rev-vdW-DF2": -1.43, "r²SCAN+rVV10": -1.53, "optB88-vdW": -1.46, "RPBE": -0.75, "range": "0.78 eV, 60% of their mean size (0.10 eV without RPBE)", "signs": "agree"}, "clean": {"rev-vdW-DF2": -1.55, "r²SCAN+rVV10": -1.47, "optB88-vdW": -1.64, "RPBE": -0.87}}, "rise_of_the_top_from_the_clean_face_eV": {"rev-vdW-DF2": 0.12, "r²SCAN+rVV10": -0.06, "optB88-vdW": 0.18, "RPBE": 0.12, "range": "0.24 eV, 200% of their mean size (0.24 eV without RPBE)", "signs": "differ"}, "rates": {"about": "By transition-state theory, at kT/h over the highest in free energy of the top and the two sides, with no tunnelling, diffusion or count of equivalent paths. Where two fragments meet, a constant is per site, and is to be multiplied by both coverages. The adsorbate's atoms vibrate harmonically on a rigid slab, with imaginary modes and those under 50 cm⁻¹ raised to that, which understates the entropy of what is loosely bound. They leave out the layer's own vibrations and the entropy of its arrangements. The products apart have no energy here, so no rise to them is counted.", "°C": [200, 300, 400], "forward": {"rev-vdW-DF2_zero_point_change_to_the_top_eV": -0.02, "rev-vdW-DF2_prefactor_over_the_top_at_300_°C_per_s": "6.5e+12", "log10_rate_constant_per_s": {"rev-vdW-DF2": [10.7, 11.1, 11.3], "r²SCAN+rVV10": [10.0, 10.6, 10.9], "optB88-vdW": [10.6, 11.0, 11.3], "RPBE": [10.8, 11.1, 11.4], "range": [0.8, 0.5, 0.5], "range_without_RPBE": [0.7, 0.5, 0.4]}}, "from_the_gas": {"about": "Of an ideal gas that is trapped at every collision, and then either leaves or takes this step, on 15 sites a nm².", "collisions_per_site_and_s_at_10_Pa": [7000.0, 6400.0, 5900.0], "log10_chance_per_collision": {"rev-vdW-DF2": [0.0, 0.0, 0.0], "r²SCAN+rVV10": [0.0, 0.0, 0.0], "optB88-vdW": [0.0, 0.0, 0.0], "RPBE": [0.0, 0.0, 0.0], "range": [0.0, 0.0, 0.0], "range_without_RPBE": [0.0, 0.0, 0.0]}}}, "in_rev-vdW-DF2": {"apart": {"AlCl3*": "Al to 2 Al; Cl to 1 Al (×2)", "Cl*": "Cl to 1 Al"}, "along_the_path": {"before": {"eV_against_the_top_on_the_structures_mesh": -0.09, "parting_Al1–Cl4_Å": 2.33, "bonded": "Al to 1 Al; Cl to 1 Al (×2)"}, "top": {"eV_against_the_top_on_the_structures_mesh": 0.0, "parting_Al1–Cl4_Å": 2.86, "bonded": "Al to 3 Al; Cl to 1 Al (×2)"}, "after": {"eV_against_the_top_on_the_structures_mesh": -0.16, "parting_Al1–Cl4_Å": 4.49, "bonded": "Al to 3 Al; Cl to 1 Al (×2)"}}, "at_the_top": {"bonds_to_the_slab_Å": {"Al1–Al(l)": [2.62, 2.85, 3.14], "Cl2–Al(l)": [2.33], "Cl4–Al(l)": [2.21]}, "own_bonds_Å": {"Al1–Cl2": 2.38, "Al1–Cl3": 2.13}, "bader_charge_e": -1.34, "bader_charges_e": {"Al1": 1.14, "Cl2": -0.86, "Cl3": -0.8, "Cl4": -0.82}, "work_function_eV": {"the_layer_alone": 4.32, "with_it": 4.85}, "wavenumbers_cm-1": "87i 46 51 58 79 97 102 157 168 269 292 497", "structure_Å": "Al1 0.00 0.00 4.51; Cl2 2.21 -0.12 5.40; Cl3 -1.29 -0.45 6.14; Cl4 -0.07 2.78 5.19; Al(l) -0.09 -2.33 2.87; Al(l) 0.52 0.91 2.10; Al(l) -2.09 -0.15 2.18; Al(l) 2.94 0.35 3.24; Al(l) 0.20 3.42 3.08"}}, "doubts": ["Some of these results are doubtful; see the notes after them."], "notes_on_the_results": {"doubts": ["Cl* moves distant atoms of the slab or the layer by up to 0.68 Å, so its energy may include a change of the face itself."]}, "run_times": ["a search for a fragment's layers with the learned potential PET-MAD (116 atoms): 3,541 s on 16 vCPUs (AMD EPYC).", "anneals by molecular dynamics, and relaxations with a learned potential, and not DFT (111 atoms): 121 s on one shared H100.", "relaxations with a learned potential, and not DFT (111 atoms): 2 s on one shared H100.", "rev-vdW-DF2 relaxation of a slab in our DFT code, 8 runs (111 atoms): 81 to 215 s each on 16 vCPUs (AMD EPYC, Intel Xeon).", "rev-vdW-DF2 single point on a slab in our DFT code, with a search for lower electronic states, 4 runs (111 to 115 atoms): 62 to 312 s each on 16 vCPUs (AMD EPYC, Intel Xeon).", "a search for a fragment's poses with the learned potential PET-MAD (115 atoms): 1,032 s on 16 vCPUs (AMD EPYC).", "a search for a step's saddles with the learned potential PET-MAD (115 atoms): 825 s on 16 vCPUs (AMD EPYC).", "rev-vdW-DF2 search for a saddle and its ends in our DFT code, with the learned potential PET-MAD choosing the steps (115 atoms): 1,300 s on 16 vCPUs (AMD EPYC).", "r²SCAN+rVV10 single point on a slab in our DFT code, with a search for lower electronic states, 2 runs (111 to 115 atoms): 134 to 680 s each on 16 vCPUs (AMD EPYC, Intel Xeon).", "optB88-vdW single point on a slab in our DFT code, with a search for lower electronic states, 2 runs (111 to 115 atoms): 56 to 238 s each on 16 vCPUs (AMD EPYC, Intel Xeon).", "RPBE single point on a slab in our DFT code, with a search for lower electronic states, 2 runs (111 to 115 atoms): 63 to 87 s each on 16 vCPUs (Intel Xeon).", "rev-vdW-DF2 force constants of an adsorbate by finite differences in our DFT code (115 atoms): 875 s on 16 vCPUs (Intel Xeon)."]}